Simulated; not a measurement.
{"property": "core-level binding energies and their shifts (XPS)", "molecule": "ZnMe2", "molecule_name": "dimethylzinc", "structure_from": "One conformer of a single free molecule, which r²SCAN+rVV10 in our DFT code relaxed from the learned potential OrbMol's. Some such vapours are largely dimers, and some of these compounds may never have been made.", "series": ["Core levels of compounds of Zn, as free molecules, changing the ligands"], "definition": "A binding energy is the energy that takes one electron out of that atom's core shell, with the other electrons relaxed and the nuclei held, as in the main line of an X-ray photoelectron spectrum (XPS). It counts from the vacuum level. A shift is this line less the other, so that a positive one is a higher binding energy. Its initial-state part is the change in the depth of the shell's Kohn–Sham level without a hole, and its final-state part is the rest, which is negative where the hole is better screened. Satellites, multiplets and vibrations are left out.", "method": "Plane-wave PAW DFT in VASP 6.6.1, in r²SCAN, HSE06, RPBE and PBEsol, all on that one structure, with a cutoff of 450 eV, real-space projectors, Gaussian smearing of 0.05 eV and a cube 16 Å wide, with the Coulomb kernel cut off. The PAW files are Zn, C and H. Each energy is the difference of two self-consistent total energies, with and without the hole (ΔSCF). The hole is spherical and has no spin, and the rest of the core is frozen. The runs have no spin. The electron leaves the molecule. With a hole the bands' fillings are held, with few or no empty bands, so VASP's warnings of too few bands and of their order are expected. The energy is minimised until a step gains under 3 meV, or for at most 40 steps (twice, if those still gain over 30), in PBEsol from the ground state's orbitals, and then in each other functional from the last one's. That aims at the state which grows out of the ground state, though where the hole pulls an empty level down, electrons can drift into it. Charges are Bader's, from critic2, and count the hole's own. They're only a rough guide to a shift, since a hole makes its atom's basin swell, and the border between two atoms of one element moves easily.", "scale": "The calculation gives only differences, so each functional is made to match one measured line of each element, which no shift depends on: Zn 2p3/2 at 1021.8 eV from the Fermi level in zinc (as given by the X-Ray Data Booklet), with HSE06 made to match r²SCAN on ZnMe2 gas instead; C 1s at 290.84 eV in CH4 gas (as given by Wang and Chong, 2025). ", "known_errors": "Our lab check was on free molecules. r²SCAN missed 90 measured shifts between two gases or two atoms of one by 0.14 eV on average, or 7% of their mean size (HSE06 by 0.16 eV, RPBE by 0.21 eV and PBEsol by 0.17 eV), and by 0.8 at most, and had the right sign in 86 of the 86 of 0.2 eV or more. That met our own marks. It didn't cover all of this molecule's elements. The scale of Zn is set in a metallic crystal, and carries over to other materials less well. On such scales r²SCAN's binding energies of gases were off from measurements by -0.1 to +0.1 eV for Sn, -1.2 to -0.3 eV for Ti, -1.1 to -0.3 eV for Cr, +0.3 to +0.4 eV for Fe and +0.2 to +0.9 eV for Co (at most 0.3%), and no other element was tested. A distance between such a line and another element's has that error too, and shifts between like compounds should be surer. On the molecules by which we chose the PAW files, r²SCAN's shifts differed on average from those of all-electron PySCF, whose whole core relaxes, by 0.14 eV for Zn (6%; 3 molecules; 0.29 eV in the final-state part alone) and 0.05 eV for C (1%; 10 molecules; 0.03 eV in the final-state part alone). A line also depends on its structure: bonds 0.02 Å shorter moved one molecule's Hf 4f by 0.22 eV.", "second_code": "PySCF repeated the shifts on the same structures, also with a spherical hole that has no spin, but always in the line's own shell, and with the whole core relaxed. Its r²SCAN has all electrons, scalar relativity (X2C), and Dyall's triple-zeta basis, with its core functions on the hole's atom. That missed 84 of our check's measured shifts by 0.14 eV on average, or 7%, where VASP's r²SCAN missed them by 0.13.", "lines": [{"line": "Zn 2p3/2", "atom": "Zn1", "which_is": "Zn bonded to 2 C", "atoms_like_it_with_itself": 1, "bond_lengths_ang": {"C": [1.91, 1.91]}, "binding_energy_eV": {"r²SCAN": 1028.69, "HSE06": 1028.69, "RPBE": 1028.56, "PBEsol": 1028.66}, "in_r²SCAN": {"bader_charge_without_and_with_the_hole_e": [0.77, 1.36]}}, {"line": "C 1s", "atom": "C2", "which_is": "C bonded to 3 H and Zn", "atoms_like_it_with_itself": 2, "bond_lengths_ang": {"H": [1.09, 1.09, 1.09], "Zn": [1.91]}, "binding_energy_eV": {"r²SCAN": 289.56, "HSE06": 289.55, "RPBE": 289.55, "PBEsol": 289.69}, "shifts": [{"from": "free CH4's C bonded to 4 H", "eV": {"r²SCAN": -1.28, "HSE06": -1.29, "RPBE": -1.29, "PBEsol": -1.15}, "initial-state_part_in_r²SCAN_eV": -0.27, "final-state_part_in_r²SCAN_eV": -1.01}], "that_shift_in_PySCF": {"eV": {"r²SCAN": -1.3}}, "in_r²SCAN": {"bader_charge_without_and_with_the_hole_e": [-0.37, -1.18]}}], "agreement_of_the_functionals": {"shifts_whose_sign_they_agree_on": 1, "shifts_whose_sign_they_disagree_on": 0, "their_mean_span": "0.14 eV, or 11% of the shifts' mean size"}, "structure": {"about": "In Å. The atoms with lines are numbered.", "atoms": ["Zn1 0.00 0.00 0.00", "C2 -0.37 -0.54 1.80", "C 0.37 0.54 -1.80", "H -0.54 0.86 -2.31", "H 0.80 -0.28 -2.38", "H 1.08 1.37 -1.83", "H -1.04 -1.40 1.83", "H 0.55 -0.82 2.32", "H -0.84 0.27 2.37"]}, "run_times": ["a molecule's ground state and core hole in PySCF, in r²SCAN, 2 runs (9 atoms): 83 to 89 s each on 16 vCPUs (Intel Xeon)."]}